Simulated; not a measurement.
{"formula": "Yb2MgOsO6", "space_group": "R-3", "property": "Mössbauer parameters", "of": {"nucleus": "189Os"}, "method": {"name": "r²SCAN", "program": "dft", "known_error": "These runs use the DFT code's usual PAW data, as the ground state did."}, "notes": ["The parameters are for atoms at rest. Velocities are for the γ ray of 36.2 keV. The coupling is eQVzz, for the ground level's tabulated quadrupole moment Q of +860 mb (Stone, IAEA, INDC(NDS)-0833, 2021).", "The hyperfine field rests on the calculated magnetic order, leaves out its orbital and dipolar parts, which can be as large, and isn't given as a value. It has hardly been tested at this nucleus, and may be several times off.", "The isomer shift is against a source of ¹⁸⁹Ir, from the density at the nucleus by a straight line that is fitted to the measured shifts of 5 sites. So few sites, none of them in an alloy, make the known error itself unsure, and three of them are complex ions, which we calculated in salts of our own choice. We haven't compared this nucleus's calculated couplings with measured ones.", "Spin–orbit coupling is left out, which can move the gradients at and beside Yb and Os. In our tests it moved some heavy elements' by next to nothing, and Bi's in Bi₂Se₃ by over half.", "The gradients are those of the magnetic state, whose order, uneven filling of the orbitals or slight distortion can give a site a gradient or an asymmetry that the structure's symmetry forbids.", "The gradient at Os depends on how its open d shell is filled, which spin–orbit coupling, left out here, can change. In our tests on four salts of Fe with nearly degenerate d orbitals, the splittings were mostly 1.6 to 3 times too large.", "The remaining notes are on the crystal's structure and ground state.", "r²SCAN binds trivalent Yb too weakly, by about 0.6 eV for each Yb atom beyond its usual error, and divalent YbCl₂ by 0.4, in our tests against measurement. It also puts Yb's filled 4f levels too high, which narrows the gap of a compound of divalent Yb or closes it.", "Beside the open 4f shell of trivalent Ce, Eu or Yb, the gap in r²SCAN usually opens at the 4f levels, and was 4 to 8 times too narrow in our tests on five oxides.", "The magnetic orders were compared without spin–orbit coupling, which is strong on Os, and can change which is lowest.", "r²SCAN can choose the wrong magnetic order, or give one to a crystal that really has none."], "values": {"sites": {"Os": {"isomer_shift_mm_per_s": 0.03, "quadrupole_coupling_mm_per_s": -4.82, "Vzz_1e21_V_per_m2": -6.77, "asymmetry": 0.03, "Vzz_axis": "along c", "contact_hyperfine_field_T": null}}}, "structure": {"cell": {"a": 5.533, "c": 13.143}, "sites": [["Yb", "6c", 0, 0, 0.2676], ["Mg", "3a", 0, 0, 0], ["Os", "3b", 0, 0, 0.5], ["O", "18f", 0.0166, 0.4111, 0.2526]], "relaxed_in": "r²SCAN", "starting_structure": "a calculated one from the Alexandria database"}, "ground_state": {"method": "r²SCAN", "program": "dft", "energy_above_hull_meV_per_atom": 50, "magnetic_order": "antiferromagnetic", "kind_of_order_is_decided_in_this_method": false}, "notes_on_the_results": {"notes": ["At Os the calculation gives a contact hyperfine field of size 97.0 T."]}, "run_times": {"this_property": ["r²SCAN single point with electric field gradients (20 atoms, 840 k-points, spin-polarised): 6.8 min on 16 vCPUs (Intel Xeon).", "r²SCAN single point with electric field gradients on a coarser k-mesh as a check (20 atoms, 378 k-points, spin-polarised): 80 s on 16 vCPUs (Intel Xeon).", "Together these used 2.2 vCPU-hours."]}}